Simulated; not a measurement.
{"formula": "Au8Zn2Sb", "space_group": "C2/m", "property": "orbital make-up of the electronic states", "method": {"name": "r²SCAN, with Löwdin's projections of the states", "program": "our DFT code", "known_error": "In our tests on 61 crystals, our DFT code and VASP agreed within 0.05 eV on a centre and 1 point on a share nine times in ten, but another choice of orbitals often changes a share by 10 to 60% of itself, and typically moves a centre by 0.1 eV, or by 0.3 for an early metal's d and 0.7 for a metal's p."}, "notes": ["Our DFT code projects the states on free atoms' orbitals, made orthogonal by Löwdin's method, and our own script averages over energy, so counts and shares are approximate.", "A shell's centre is the mean energy of the middle 80% of its filled states, over all its element's atoms, and its marks are the means around their 10% and 90% points. Its count includes its share of the bonds, so a formally empty shell has one too.", "In our tests against measurement (in arXiv:1505.05245 and arXiv:2007.11150), r²SCAN put the d states of Zn and Cd 1.6 to 3.2 eV too high.", "Energies are from the Fermi level, and states are counted down to −12 eV, or −17 for Zn 3d, Sb 5s and Sb 5p. A shell may have gaps between its marks, so its centre is a mean and needn't be a level. Weight in a distant band can pull a mark far out, and the centre too.", "Densities of states are of both spins, and are converged to about 5%, except beside narrow peaks and in dips. Those at the Fermi level are averaged over about 0.1 eV, so beside a steep edge they take in its tail.", "These states are calculated without spin–orbit coupling, which would split Au 5d and Sb 5p."], "caution": "Some of these results are doubtful; see the notes after them.", "values": {"filled_shells": {"Au 5d": {"electrons_per_atom": 9.8, "centre_eV": -4.61, "lower_mark_eV": -6.5, "upper_mark_eV": -2.9}, "Zn 3d": {"electrons_per_atom": 10.0, "centre_eV": -7.74, "lower_mark_eV": -8.0, "upper_mark_eV": -6.5}, "Sb 5s": {"electrons_per_atom": 1.9, "centre_eV": -9.36, "lower_mark_eV": -11.4, "upper_mark_eV": -2.3}, "Sb 5p": {"electrons_per_atom": 3.5, "centre_eV": -3.99, "lower_mark_eV": -7.1, "upper_mark_eV": -0.6}}, "states_at_the_fermi_level_per_eV_per_atom": 0.27, "mean_states_per_eV_per_atom_in_ranges_from_the_fermi_level": {"−1.5 to 0 eV": 0.3, "−0.3 to 0 eV": 0.27, "0 to 0.3 eV": 0.27, "0 to 1.5 eV": 0.28}, "shares_at_the_fermi_level_percent": {"Au 5d": 19, "Sb 5p": 19, "Sb 5s": 2, "the rest": 61}, "states_at_the_fermi_level_per_eV_per_atom_of_its_element": {"Au 5d": 0.07, "Zn 3d": 0.005, "Sb 5s": 0.049, "Sb 5p": 0.55}}, "structure": {"cell": {"a": 15.858, "b": 3.885, "c": 6.624, "beta": 105.1}, "sites": [["Au", "4i", 0.098, 0, 0.4557], ["Au", "4i", 0.1767, 0, 0.9368], ["Au", "4i", 0.3258, 0, 0.7448], ["Au", "4i", 0.4557, 0, 0.2798], ["Zn", "4i", 0.2921, 0, 0.3316], ["Sb", "2a", 0, 0, 0]], "relaxed_in": "r²SCAN", "starting_structure": "a calculated one from the Alexandria database"}, "ground_state": {"method": "r²SCAN", "program": "our DFT code", "energy_above_hull_meV_per_atom": 53, "magnetic_order": "none"}, "notes_on_the_results": {"notes": ["Within 1.5 eV of the Fermi level the density of states, per eV and atom and averaged over about 0.1 eV, is highest (0.36) at the lower end of that range. Within 1.5 eV of the Fermi level it is lowest (0.25) at +0.50 eV.", "The rest of the states lies in shells that aren't named, such as most elements' outer s, or in no orbital, as between the atoms. At the Fermi level it is so large that the named shells are a poor description. Most metals' empty p shells aren't projected on, so their neighbours' counts and shares take in part of that weight."]}, "run_times": {"this_property": ["Our DFT code, r²SCAN single point with density of states (11 atoms, 600 k-points, 3,179-point k-mesh for the density of states): 1.8 min on 16 vCPUs (AMD EPYC)."]}}